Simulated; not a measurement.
{"material": "amorphous Sb₄₇Te₂₉S₂₄", "family": "selector and phase-change alloys", "design": {"base": "Sb", "second": "S", "second_percent": 24, "third": "Te", "third_percent": 29, "fourth": null, "fourth_percent": 0}, "nominal_atomic_percent": {"S": 24.0, "Sb": 47.0, "Te": 29.0}, "method": "One cell of this glass, which learned potentials quenched from the melt and DFT then relaxed. One cell's values scatter about the glass's. The melts were cooled under a load, which was chosen to bring six trial glasses near their measured densities. So fast a quench leaves more disorder than a real glass has, and the composition may really crystallise or unmix. VASP then calculated the cells in r²SCAN+rVV10 at one k-point, without spin. A cell counts as relaxed if no force is over 0.15 eV/Å. A learned potential proposes how the ions follow a strain or a field, and directions in which it slides are pinned. That can leave one cell's modulus a fifth too high. The moduli are Voigt's averages, an upper bound. Neighbours are counted within 0.4 Å of the sum of their covalent radii but not across four-membered rings, and their means are over the atoms. The mean bond length averages each kind of bond's median. The formation energy is from the elements' crystals and molecules, whose runs had their own cutoff and k-meshes, with no correction. The electrons' responses are plain r²SCAN's. The spectrum is of independent electrons on a finer mesh, with the empty bands raised by HSE06's shift. Tauc's line is fitted where α is 100,000 to 400,000 per cm. The index is at 1550 nm, from that spectrum alone. The index leaves out the defects' absorption, below the Tauc gap or under 0.25 eV in r²SCAN. A nearly gapless cell's index can be a fifth from the others'.", "check_against_measurements": {"summary": "Against measurements on chalcogenide films and glasses, this method's mean error, and its root-mean-square error in a change, were: density 3% low and 4% (32 cases, and 1 with no value); Young's modulus 14% low and 20% (32 cases); index 7% high and 11% (18 cases); dielectric constant κ 4% high and 24% (8 cases, and 2 with no value); Tauc gap 22% low and 29% (27 cases). Over amorphous materials of all sorts, they were 1% high and 2% for 50 bond lengths, and 1% high and 13% for 53 coordination numbers. Between like materials the Tauc gap did no better than predicting no change. There were too few cases to judge dielectric constant κ. No formation energy or thermal conductivity was compared.", "properties": {"density": {"bar": "met", "least_change_taken_as_resolved": "10%"}, "Young's modulus": {"bar": "missed, with an error in a change of 20%, against a bar of 13% and 44% for predicting no change", "least_change_taken_as_resolved": "22%"}, "refractive index": {"bar": "missed, with an error in a change of 11%, against a bar of 3.5% and 22% for predicting no change", "least_change_taken_as_resolved": "13%"}, "mean bond length": {"bar": "missed, with an error in a change of 2.7% among films, against a bar of 2% and 22% for predicting no change", "least_change_taken_as_resolved": "4%"}, "mean coordination number": {"bar": "missed, with an error in a change of 13% (15% among films), against a bar of 10% and 69% for predicting no change", "least_change_taken_as_resolved": "17%"}}, "failed": {"Tauc gap, between like materials": "an error in a change of 29%, against a bar of 9% and 24% for predicting no change"}}, "atoms_in_the_cell": {"S": 24, "Sb": 46, "Te": 29}, "density_g_per_cm3": 5.332, "youngs_modulus_gpa": 22.318, "mean_coordination": 2.545, "mean_bond_length_angstrom": 2.733, "formation_energy_ev_per_atom": -0.06, "bulk_modulus_gpa": 18.791, "shear_modulus_gpa": 8.57, "failures": [], "structure_from_the_learned_potential": {"cubic_cell_side_angstrom": 14.544, "positions_angstrom": {"S": [[12.507, 2.462, 5.13], [5.156, 13.558, 9.817], [8.552, 1.764, 10.871], [8.932, 14.258, 13.974], [0.191, 7.546, 8.657], [10.641, 11.289, 0.622], [9.734, 2.462, 2.882], [8.561, 8.724, 0.906], [2.513, 3.249, 8.738], [6.175, 10.613, 8.382], [6.394, 11.179, 12.318], [7.677, 5.046, 9.176], [5.533, 7.607, 10.549], [5.76, 2.326, 8.507], [11.276, 13.787, 4.033], [1.653, 6.7, 1.6], [7.408, 0.426, 4.633], [7.412, 7.812, 6.463], [9.16, 6.282, 3.748], [0.158, 9.026, 11.981], [6.702, 1.3, 1.37], [8.645, 12.919, 9.603], [8.887, 3.872, 5.988], [5.143, 0.011, 13.351]], "Sb": [[10.514, 11.708, 8.363], [0.239, 0.168, 14.531], [8.541, 9.883, 12.187], [11.138, 1.622, 10.858], [14.049, 13.499, 8.883], [3.435, 8.575, 7.226], [10.048, 1.805, 5.275], [8.944, 5.516, 11.376], [3.7, 6.092, 0.35], [2.489, 14.392, 1.79], [13.753, 7.985, 6.323], [11.899, 11.382, 4.017], [8.52, 2.757, 8.319], [12.574, 1.669, 1.115], [5.109, 14.411, 3.856], [1.623, 10.125, 0.804], [1.529, 12.759, 4.025], [8.401, 14.185, 2.003], [13.628, 9.449, 9.757], [0.101, 2.875, 8.442], [8.084, 3.216, 12.916], [6.992, 7.405, 12.589], [7.314, 2.833, 3.235], [3.346, 8.332, 11.414], [6.967, 12.89, 7.777], [6.893, 13.535, 11.758], [3.954, 11.403, 10.285], [1.641, 3.004, 3.177], [2.48, 5.798, 3.81], [6.451, 6.047, 5.077], [14.261, 6.861, 13.139], [10.269, 8.221, 4.784], [3.421, 12.279, 14.482], [1.591, 2.401, 13.36], [11.29, 7.653, 10.14], [3.51, 0.867, 11.752], [5.185, 4.484, 9.535], [3.249, 10.638, 3.148], [11.197, 13.449, 14.178], [5.827, 9.753, 6.061], [13.347, 0.537, 3.656], [12.571, 10.321, 13.827], [7.599, 9.55, 3.017], [3.541, 1.209, 7.629], [9.514, 6.477, 1.321], [12.483, 5.0, 4.018]], "Te": [[4.127, 12.846, 5.951], [11.931, 12.107, 11.682], [13.849, 4.185, 1.594], [13.961, 12.033, 2.126], [14.379, 1.232, 10.752], [1.883, 8.8, 4.867], [11.444, 14.467, 8.163], [5.302, 7.808, 3.107], [3.438, 3.074, 0.971], [7.207, 4.941, 0.955], [9.018, 11.655, 5.99], [2.358, 5.719, 12.334], [0.636, 0.568, 6.809], [4.138, 9.028, 14.059], [6.426, 11.957, 1.951], [13.341, 5.192, 11.037], [13.293, 11.135, 6.491], [1.989, 12.8, 12.051], [11.23, 3.634, 8.864], [2.008, 11.361, 8.325], [11.239, 6.655, 6.99], [12.648, 7.945, 3.164], [4.114, 5.77, 6.693], [5.335, 3.599, 12.331], [11.767, 3.839, 12.897], [0.273, 5.218, 5.669], [8.954, 9.15, 9.476], [11.201, 7.932, 13.062], [4.081, 2.369, 5.016]]}}, "structure_relaxed_by_dft": {"cubic_cell_side_angstrom": 14.637, "positions_angstrom": {"S": [[12.44, 2.311, 5.306], [5.061, 13.715, 9.854], [8.579, 1.764, 10.985], [8.848, 14.241, 13.879], [0.234, 7.563, 8.729], [10.783, 11.469, 0.465], [9.776, 2.569, 2.932], [8.891, 8.814, 0.926], [2.482, 3.387, 8.723], [6.156, 10.74, 8.422], [6.398, 11.217, 12.253], [7.733, 5.093, 9.326], [5.663, 7.701, 10.702], [5.759, 2.382, 8.668], [11.171, 13.867, 3.961], [1.553, 6.517, 1.417], [7.401, 0.448, 4.459], [7.478, 7.964, 6.535], [9.245, 6.39, 3.816], [0.171, 9.276, 11.94], [6.8, 1.324, 1.192], [8.637, 13.013, 9.668], [9.05, 3.961, 6.116], [5.057, 0.003, 13.401]], "Sb": [[10.549, 11.846, 8.389], [0.089, 0.161, 14.634], [8.611, 10.011, 12.264], [11.09, 1.553, 11.032], [14.042, 13.696, 8.843], [3.469, 8.658, 7.231], [9.965, 1.807, 5.306], [9.038, 5.589, 11.468], [3.797, 5.801, 0.676], [2.231, 14.353, 1.87], [13.931, 7.825, 6.421], [11.744, 11.466, 4.004], [8.664, 2.834, 8.399], [12.6, 1.642, 1.303], [5.039, 14.573, 3.831], [1.918, 9.981, 0.721], [1.372, 12.586, 4.021], [8.421, 14.222, 1.864], [13.731, 9.514, 9.73], [0.087, 2.944, 8.433], [8.208, 3.278, 13.055], [7.099, 7.495, 12.714], [7.326, 2.827, 3.079], [3.532, 8.483, 11.676], [6.967, 13.043, 7.838], [6.837, 13.621, 11.783], [3.939, 11.513, 10.215], [1.763, 3.03, 3.32], [2.752, 5.816, 3.469], [6.534, 6.211, 5.135], [14.59, 7.022, 13.129], [10.448, 8.28, 4.843], [3.435, 12.388, 14.631], [1.548, 2.391, 13.544], [11.435, 7.678, 10.247], [3.325, 0.739, 11.847], [5.257, 4.535, 9.742], [3.329, 10.642, 3.165], [11.183, 13.622, 14.029], [5.877, 9.886, 6.079], [13.318, 0.437, 3.83], [12.732, 10.516, 13.77], [7.924, 9.801, 2.993], [3.571, 1.325, 7.777], [9.735, 6.542, 1.419], [12.559, 4.924, 4.14]], "Te": [[4.125, 13.033, 5.965], [11.972, 12.23, 11.592], [13.952, 4.1, 1.726], [13.929, 11.869, 2.193], [14.472, 1.173, 10.761], [1.899, 8.919, 4.9], [11.397, 0.046, 8.207], [5.617, 8.105, 3.12], [3.468, 2.843, 1.005], [7.346, 5.1, 0.917], [8.947, 11.794, 6.054], [2.304, 5.948, 11.919], [0.65, 0.664, 6.798], [4.428, 8.86, 14.378], [6.529, 11.989, 1.77], [13.538, 4.951, 11.488], [13.111, 11.145, 6.453], [1.953, 12.782, 12.222], [11.231, 3.743, 9.232], [1.895, 11.59, 8.365], [11.332, 6.741, 7.081], [12.777, 7.791, 3.225], [4.206, 5.928, 6.728], [5.448, 3.682, 12.475], [11.753, 3.677, 13.23], [0.253, 5.073, 5.765], [9.085, 9.174, 9.556], [11.373, 8.06, 13.13], [4.195, 2.431, 5.126]]}}, "run_times": ["melt and quench on a learned NEP in LAMMPS, and an anneal on PET-MAD-S 1.6, 6 runs (99 to 101 atoms): 672 to 1,347 s each on 4 vCPUs (AMD EPYC, Intel Xeon).", "r²SCAN+rVV10 relaxation in VASP, 6 runs (99 to 101 atoms): 1,089 to 2,210 s each on 16 vCPUs (AMD EPYC, Intel Xeon).", "r²SCAN response to a field in VASP, 3 runs (99 to 101 atoms): 3,139 to 4,741 s each on 16 vCPUs (AMD EPYC, Intel Xeon).", "r²SCAN+rVV10 force constants in VASP, 3 runs (99 to 101 atoms): 458 to 925 s each on 16 vCPUs (AMD EPYC, Intel Xeon).", "r²SCAN+rVV10 elastic constants in VASP, 6 runs (99 to 101 atoms): 1,180 to 2,158 s each on 16 vCPUs (AMD EPYC, Intel Xeon).", "HSE06 levels in VASP, 4 runs (99 to 101 atoms): 146 to 237 s each on 16 vCPUs (AMD EPYC, Intel Xeon).", "r²SCAN optical spectrum in VASP, 4 runs (99 to 101 atoms): 504 to 916 s each on 16 vCPUs (AMD EPYC, Intel Xeon).", "r²SCAN response to a field in VASP, with no result: 6,278 s on 16 vCPUs (Intel Xeon)."]}